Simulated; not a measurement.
{"formula": "Sc3RuC4", "space_group": "C2/m", "property": "surface energy and work function", "of": {"face": "(1 0 0)", "termination": "Sc, with 2 C at 0.75 Å beneath it as cut"}, "method": {"name": "r²SCAN on a slab", "program": "dft", "known_error": "In our r²SCAN tests, work functions were 0.2 eV too low on average and up to 0.7 (37 faces of 16 crystals), and five elements' mean surface energies within 21% of measurement; compounds' are untested."}, "notes": ["The surface stress is rough: in our test on one face of a metal, it went from 0.8 to 1.9 N/m with the mesh and the thickness.", "The cut breaks 26.8 Sc–C (2.35 to 2.36 Å) and 26.8 Sc–Sc (3.15 to 3.17 Å) bonds per nm², for the two new faces together.", "The slab is bare and stoichiometric. A learned potential (PET-OMat) chose its cut and starting positions, from which r²SCAN relaxed it. A reconstruction may have been missed, and no other thickness was tried."], "structure": {"cell": {"a": 12.803, "b": 4.471, "c": 6.678, "beta": 105.13}, "sites": [["Sc", "2a", 0, 0, 0], ["Sc", "2c", 0, 0, 0.5], ["Sc", "4i", 0.3094, 0, 0.4044], ["Sc", "4i", 0.3113, 0, 0.9061], ["Ru", "4i", 0.4997, 0, 0.2641], ["C", "8j", 0.1285, 0.1596, 0.315], ["C", "8j", 0.1294, 0.1592, 0.8138]], "relaxed_in": "r²SCAN", "starting_structure": "a measured one from the Crystallography Open Database", "slab": {"atoms": 32, "thickness_A": 12.4, "surface_cell": {"a": 4.47, "b": 6.68, "gamma": 90.0}}}, "values": {"surface_energy_J_per_m2": 1.92, "work_function_eV": 2.2, "tensile_surface_stress_averaged_over_directions_N_per_m": 1.6, "outer_atoms_move_out_from_slab_middle_A": {"Sc": -0.14}}, "ground_state": {"method": "r²SCAN", "program": "dft", "energy_above_hull_meV_per_atom": 0, "magnetic_order": "none"}, "run_times": {"this_property": ["The learned potential PET-OMat, first guess at the structure, which DFT may not use (16 atoms): 11 s on 4 vCPUs (AMD EPYC).", "The learned potential PET-OMat, screening and relaxations of candidate slabs, 3 runs (at most 112 atoms): from 2.1 min (1 face) to 9.5 min (16 faces) on 16 vCPUs (AMD EPYC), summing to 14 min.", "r²SCAN relaxation in a fixed cell, 6 runs (cell with vacuum): from 36 s (32 atoms, 54 k-points, 6 steps) to 2.5 min (64 atoms, 25 k-points, 9 steps) on 16 vCPUs (AMD EPYC), summing to 10 min.", "r²SCAN single point, 11 runs: from 33 s (32 atoms, 117 k-points, cell with vacuum) to 98 s (64 atoms, 49 k-points, cell with vacuum) on 16 vCPUs (AMD EPYC), summing to 12 min.", "Together these used 9.6 vCPU-hours.", "These runs were for 6 cuts of its faces together."]}}